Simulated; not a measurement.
{"formula": "Sc8PtGa2", "space_group": "C2/m", "property": "relaxed structure and formation energy", "method": {"name": "r²SCAN", "program": "dft", "known_error": "On alloys and other crystals with few anions or none in our tests, it missed measured formation enthalpies by 0.05 eV per atom and volumes by 1.5% on average. Its competing phases and elements may have used any of our builds. Put on one zero, their energies agreed within 0.13 meV per atom in nine of ten, but about one magnetic run in fifty ended in another state."}, "notes": ["A learned potential took the relaxation's first steps, and DFT finished it. No distortion of lower symmetry was looked for, except any that an order of spins or orbitals brings, so the crystal may be unstable against one.", "The values with spin–orbit coupling rest on a further run, with no atom moved. All the others leave it out.", "The hull is built from a list of measured and predicted phases of these elements, in the same method. Most of those were relaxed by a learned potential and then loosely by DFT, which in a few left the potential's cell as it was.", "In our tests the cohesive energies of 22 transition metals missed by 0.4 eV per atom on average, and a compound carries its elements' errors in proportion.", "The states at the Fermi level are averaged over about 0.1 eV.", "A label such as Sc1 counts that element's sites, in the structure's order.", "The formation energy is relative to hcp Sc (ferromagnetic in r²SCAN, unlike the real metal; the moments lower that metal by about 40 meV per Sc atom), fcc Pt and α-Ga.", "Our list of phases has no other structure of this formula, so none was compared."], "structure": {"cell": {"a": 17.531, "b": 4.585, "c": 6.103, "beta": 104.6}, "sites": [["Sc", "4i", 0.0909, 0, 0.4623], ["Sc", "4i", 0.1554, 0, 0.9936], ["Sc", "4i", 0.2839, 0, 0.6734], ["Sc", "4i", 0.4745, 0, 0.2171], ["Pt", "2a", 0, 0, 0], ["Ga", "4i", 0.3179, 0, 0.2479]], "relaxed_in": "r²SCAN", "before_relaxation": {"source": "a calculated one from the Alexandria database", "space_group": "C2/m", "cell": {"a": 17.359, "b": 4.613, "c": 6.124, "beta": 103.61}, "sites": [["Sc", "4i", 0.0912, 0, 0.4644], ["Sc", "4i", 0.155, 0, 0.9879], ["Sc", "4i", 0.2871, 0, 0.6789], ["Sc", "4i", 0.4761, 0, 0.2239], ["Pt", "2a", 0, 0, 0], ["Ga", "4i", 0.3158, 0, 0.2469]]}}, "values": {"formation_energy_eV_per_atom": -0.51, "energy_above_hull_meV_per_atom": 73, "cohesive_energy_eV_per_atom": 4.47, "band_gap_eV": 0.0, "states_at_fermi_level_per_eV_per_atom": 0.84, "unenhanced_sommerfeld_coefficient_mJ_per_K2_per_mol_of_atoms": 1.98, "density_g_per_cm3": 4.86, "volume_Å3_per_atom": 21.58, "magnetic_order": "none", "formation_energy_with_spin_orbit_eV_per_atom": -0.509, "band_gap_with_spin_orbit_eV": 0.0, "states_at_fermi_level_with_spin_orbit_per_eV_per_atom": 0.84, "dimensions_of_bonding": 3, "is_polar": false, "nearest_neighbours_Å": {"Sc–Pt": 2.73, "Sc–Ga": 2.8}, "neighbours": {"Sc1": "1 Pt at 2.87 Å, 2 Ga at 3.08 Å and 10 Sc at 3.15 to 3.42 Å", "Sc2": "1 Pt at 2.73 Å, 3 Ga (2 at 2.83 and 1 at 2.88 Å) and 7 Sc at 3.07 to 3.33 Å", "Sc3": "4 Ga (1 at 2.81, 2 at 3.02 and 1 at 3.41 Å) and 8 Sc at 3.07 to 3.42 Å", "Sc4": "2 Pt at 2.74 Å, 1 Ga at 2.80 Å and 8 Sc at 3.00 to 3.40 Å", "Pt": "8 Sc (2 at 2.73, 4 at 2.74 and 2 at 2.87 Å) [cube]", "Ga": "10 Sc at 2.80 to 3.41 Å"}, "lowest_mixture_of_other_formulas": [{"formula": "Sc2Ga", "space_group": "P6_3/mmc", "share_of_atoms": 0.545, "formation_energy_eV_per_atom": -0.543, "structure_is_by_analogy": true}, {"formula": "Sc2Pt", "space_group": "Pnma", "share_of_atoms": 0.273, "formation_energy_eV_per_atom": -1.047, "structure_is_from": "the Materials Project"}, {"formula": "Sc", "share_of_atoms": 0.182}], "energy_above_that_mixture_meV_per_atom": 73}, "notes_on_the_results": {"notes": ["No lower state came from starting with parallel or opposed spins. The first, coarse run had moments, which died in the relaxation."]}, "run_times": {"relaxation_and_ground_state": ["The learned potential PET-MAD, first guess at the structure, which DFT may not use (11 atoms): 14 s on 4 vCPUs (AMD EPYC).", "r²SCAN single point, 2 runs (11 atoms): 16 s (144 k-points, light settings) and 40 s (48 k-points, spin-polarised) on 4 vCPUs (AMD EPYC).", "r²SCAN single point, 17 runs (11 atoms): from 13 s to 24 s (both of those: 144 k-points, spin-polarised, light settings) on 16 vCPUs (AMD EPYC), summing to 4.7 min.", "r²SCAN relaxation, 2 runs (11 atoms, 196 k-points, spin-polarised): 2.2 min (11 steps) and 3.3 min (14 steps) on 16 vCPUs (AMD EPYC).", "r²SCAN single point with band energies (11 atoms, 200 k-points, bands at 282 k-points): 19 s on 16 vCPUs (AMD EPYC).", "r²SCAN single point with density of states (11 atoms, 100 k-points, 800-point k-mesh for the density of states): 13 s on 16 vCPUs (AMD EPYC).", "r²SCAN+SOC single point with density of states (11 atoms, 100 k-points, 800-point k-mesh for the density of states): 60 s on 16 vCPUs (AMD EPYC).", "Together these used 3.2 vCPU-hours."]}}